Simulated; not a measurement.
{"material": "amorphous Zn₅₉Sn₄₁ oxide", "family": "amorphous oxide semiconductors", "design": {"base": "Sn", "second": "Zn", "second_percent": 59, "third": null, "third_percent": 0, "fourth": null, "fourth_percent": 0}, "nominal_atomic_percent": {"O": 58.51, "Sn": 17.01, "Zn": 24.48}, "method": "One cell of this glass, which learned potentials quenched from the melt and DFT then relaxed. One cell's values scatter about the glass's. Springs kept the hot anions from pairing. So fast a quench leaves more disorder than a real glass has, and the composition may really crystallise or unmix. VASP then calculated the cells in r²SCAN+rVV10 at one k-point, without spin. A cell counts as relaxed if no force is over 0.15 eV/Å. A learned potential proposes how the ions follow a strain or a field, and directions in which it slides are pinned. That can leave one cell's modulus a fifth too high. The moduli are Voigt's averages, an upper bound. Neighbours are counted within 1.32 times the cation's usual distance to its three nearest anions, and their means are over the cations. The mean bond length averages each kind of bond's median. The formation energy is from the elements' crystals and molecules, whose runs had their own cutoff and k-meshes, with no correction. The electrons' responses are plain r²SCAN's. ε∞ is from our DFT code, by perturbation theory on a 3×3×3 mesh, with the cells as VASP had relaxed them. The ions' part of κ is VASP's, with Born charges from a finite field at one k-point. The spectrum is VASP's, of independent electrons on a 3×3×3 mesh, with the empty bands raised by HSE06's shift. Tauc's line is fitted where α is 30,000 to 200,000 per cm, and no gap is given where it ends well below the cells' lowest transitions. The index is at 633 nm, from our DFT code's ε∞, with that spectrum's dispersion.", "check_against_measurements": {"summary": "Against measurements on dense films and bulk glasses of oxides and oxynitrides, this method's mean error, and its root-mean-square error in a change, were: density 1% low and 5% (45 cases); Young's modulus 18% low and 21% (29 cases); index 1% high and 3% (34 cases); dielectric constant κ 3% low and 37% (76 cases); Tauc gap 13% low and 23% (31 cases, and 1 with no value). Over amorphous materials of all sorts, they were 1% high and 2% for 50 bond lengths, and 1% high and 13% for 53 coordination numbers. No formation energy or thermal conductivity was compared. Those cases had ε∞ from VASP's finite field at one k-point, so the index and κ with our DFT code's ε∞ haven't been compared with measurements.", "properties": {"density": {"bar": "met", "least_change_taken_as_resolved": "12%"}, "Young's modulus": {"bar": "missed, with an error in a change of 21% (23% among films), against a bar of 11% and 64% for predicting no change", "least_change_taken_as_resolved": "26%"}, "refractive index": {"bar": "missed, with an error in a change of 4.1% among films, against a bar of 3.5% and 19% for predicting no change", "least_change_taken_as_resolved": "7%"}, "dielectric constant κ": {"bar": "missed, with an error in a change of 37% (45% among films), against a bar of 15% and 90% for predicting no change", "least_change_taken_as_resolved": "57%"}, "mean bond length": {"bar": "missed, with an error in a change of 2.7% among films, against a bar of 2% and 22% for predicting no change", "least_change_taken_as_resolved": "4%"}, "mean coordination number": {"bar": "missed, with an error in a change of 13% (15% among films), against a bar of 10% and 69% for predicting no change", "least_change_taken_as_resolved": "17%"}}}, "atoms_in_the_cell": {"O": 59, "Sn": 17, "Zn": 25}, "density_g_per_cm3": 6.199, "youngs_modulus_gpa": 115.865, "mean_coordination": 5.071, "mean_bond_length_angstrom": 2.032, "formation_energy_ev_per_atom": -1.666, "static_dielectric_constant": 16.41, "refractive_index": 2.147, "bulk_modulus_gpa": 118.39, "shear_modulus_gpa": 43.334, "electronic_dielectric_constant": 4.347, "hse06_gap_between_levels_at_gamma_ev": 2.252, "failures": [], "structure_from_the_learned_potential": {"cubic_cell_side_angstrom": 10.728, "positions_angstrom": {"O": [[2.474, 5.299, 4.573], [7.615, 5.732, 4.911], [2.693, 10.642, 9.271], [1.906, 0.43, 6.619], [2.493, 4.972, 1.654], [9.743, 1.774, 6.131], [3.628, 1.973, 1.611], [10.103, 2.491, 1.913], [2.954, 5.447, 7.401], [4.722, 0.034, 6.649], [4.938, 1.293, 3.86], [4.484, 6.628, 1.332], [8.747, 0.591, 3.698], [5.459, 5.213, 6.518], [9.539, 4.057, 4.044], [1.177, 5.542, 9.878], [2.438, 8.416, 6.766], [3.97, 4.985, 9.815], [10.329, 9.141, 6.622], [6.728, 3.572, 8.562], [1.397, 0.398, 1.882], [10.691, 6.735, 4.537], [8.215, 3.832, 0.224], [2.379, 7.411, 3.424], [7.426, 10.673, 6.275], [1.413, 7.61, 0.95], [0.296, 6.485, 7.13], [5.213, 7.126, 3.857], [8.074, 9.006, 8.582], [2.716, 10.023, 3.99], [4.169, 2.783, 6.59], [3.489, 7.846, 9.52], [8.212, 8.255, 4.883], [9.069, 10.328, 0.777], [6.098, 8.791, 0.311], [9.104, 6.731, 9.823], [6.722, 9.134, 2.881], [3.557, 9.638, 1.389], [4.78, 4.101, 3.617], [1.558, 2.59, 10.62], [1.67, 2.836, 7.933], [10.555, 0.5, 8.527], [0.256, 8.592, 9.237], [7.931, 1.263, 8.946], [4.409, 2.456, 9.22], [10.432, 5.293, 1.669], [6.575, 6.031, 9.548], [7.514, 5.966, 1.973], [5.555, 0.042, 9.27], [6.423, 1.152, 1.044], [8.5, 6.088, 7.307], [5.596, 8.045, 7.267], [0.415, 4.181, 6.14], [5.526, 3.579, 0.654], [7.29, 3.176, 3.093], [9.813, 3.835, 8.54], [7.136, 2.706, 5.811], [2.009, 2.362, 4.441], [10.703, 9.365, 3.045]], "Sn": [[9.665, 7.705, 8.038], [1.298, 9.774, 8.036], [1.098, 4.826, 8.013], [8.222, 4.899, 9.277], [9.603, 5.394, 5.548], [6.308, 1.998, 9.945], [1.866, 9.011, 2.348], [8.749, 4.197, 2.115], [2.846, 6.416, 0.008], [4.661, 4.221, 8.036], [2.974, 1.078, 3.249], [7.185, 7.185, 3.524], [10.071, 0.492, 2.236], [6.287, 9.854, 7.68], [0.947, 2.185, 6.153], [5.579, 2.51, 2.341], [3.799, 5.871, 3.132]], "Zn": [[3.321, 9.807, 5.755], [5.58, 1.556, 5.731], [1.796, 6.848, 5.64], [10.62, 6.709, 0.222], [6.721, 6.64, 6.619], [5.951, 5.472, 0.57], [8.591, 2.346, 4.497], [0.212, 2.277, 9.256], [3.468, 3.395, 0.116], [7.181, 10.12, 1.22], [10.116, 8.61, 4.697], [3.552, 1.218, 7.929], [9.101, 10.548, 9.634], [6.306, 4.261, 4.955], [4.313, 9.47, 10.199], [9.302, 0.038, 6.822], [7.504, 10.043, 4.424], [5.021, 8.503, 2.016], [0.849, 3.703, 1.261], [3.813, 7.266, 7.722], [7.234, 7.759, 9.998], [3.368, 3.778, 5.195], [8.169, 2.495, 7.448], [2.356, 0.825, 0.206], [0.959, 5.954, 3.022]]}}, "structure_relaxed_by_dft": {"cubic_cell_side_angstrom": 10.718, "positions_angstrom": {"O": [[2.456, 5.276, 4.553], [7.603, 5.724, 4.904], [2.693, 10.626, 9.261], [1.903, 0.428, 6.616], [2.497, 4.954, 1.64], [9.738, 1.77, 6.133], [3.63, 1.963, 1.594], [10.1, 2.487, 1.897], [2.938, 5.456, 7.372], [4.716, 0.04, 6.651], [4.935, 1.294, 3.855], [4.473, 6.623, 1.323], [8.761, 0.589, 3.706], [5.446, 5.227, 6.513], [9.54, 4.05, 4.038], [1.163, 5.538, 9.874], [2.436, 8.408, 6.766], [3.944, 4.983, 9.779], [10.32, 9.13, 6.624], [6.717, 3.573, 8.548], [1.395, 0.393, 1.867], [10.671, 6.723, 4.543], [8.204, 3.828, 0.223], [2.378, 7.398, 3.426], [7.416, 10.683, 6.275], [1.424, 7.617, 0.933], [0.288, 6.477, 7.135], [5.209, 7.12, 3.841], [8.065, 8.997, 8.565], [2.718, 10.008, 3.985], [4.161, 2.783, 6.574], [3.485, 7.849, 9.502], [8.202, 8.246, 4.908], [9.065, 10.305, 0.779], [6.097, 8.776, 0.321], [9.086, 6.726, 9.821], [6.724, 9.133, 2.891], [3.566, 9.632, 1.399], [4.771, 4.096, 3.608], [1.557, 2.595, 10.598], [1.676, 2.832, 7.928], [10.547, 0.488, 8.529], [0.258, 8.571, 9.239], [7.924, 1.264, 8.936], [4.402, 2.45, 9.209], [10.419, 5.303, 1.67], [6.554, 6.026, 9.538], [7.515, 5.966, 1.978], [5.558, 0.042, 9.278], [6.431, 1.162, 1.043], [8.489, 6.066, 7.307], [5.595, 8.046, 7.249], [0.414, 4.176, 6.136], [5.517, 3.589, 0.649], [7.284, 3.172, 3.086], [9.793, 3.821, 8.527], [7.137, 2.717, 5.812], [2.003, 2.336, 4.426], [10.694, 9.353, 3.043]], "Sn": [[9.651, 7.698, 8.036], [1.299, 9.753, 8.033], [1.1, 4.821, 8.009], [8.205, 4.897, 9.268], [9.587, 5.38, 5.548], [6.302, 2.002, 9.93], [1.866, 8.996, 2.349], [8.749, 4.187, 2.112], [2.844, 6.414, 10.715], [4.649, 4.216, 8.017], [2.979, 1.064, 3.229], [7.186, 7.187, 3.532], [10.067, 0.489, 2.231], [6.279, 9.855, 7.677], [0.95, 2.185, 6.146], [5.575, 2.513, 2.331], [3.788, 5.863, 3.12]], "Zn": [[3.314, 9.804, 5.754], [5.586, 1.553, 5.729], [1.802, 6.821, 5.655], [10.607, 6.722, 0.228], [6.721, 6.641, 6.616], [5.959, 5.482, 0.59], [8.584, 2.343, 4.495], [0.198, 2.268, 9.25], [3.461, 3.398, 0.112], [7.17, 10.113, 1.22], [10.115, 8.604, 4.699], [3.526, 1.228, 7.917], [9.083, 10.535, 9.629], [6.291, 4.26, 4.954], [4.314, 9.466, 10.199], [9.29, 0.035, 6.824], [7.495, 10.042, 4.435], [5.022, 8.486, 2.027], [0.851, 3.719, 1.24], [3.823, 7.261, 7.708], [7.223, 7.75, 9.985], [3.361, 3.749, 5.155], [8.193, 2.506, 7.443], [2.358, 0.834, 0.191], [0.947, 5.922, 3.049]]}}, "run_times": ["r²SCAN response to a field in our DFT code, 4 runs (99 to 101 atoms): 26 to 32 s each on one H100."]}